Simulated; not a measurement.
{"material": "amorphous Sb₂₀Ge₁₈Se₆₂", "nominal_atomic_percent": {"Ge": 18.0, "Sb": 20.0, "Se": 62.0}, "how_its_cells_were_made": "A learned potential (a NEP) cooled 6 melts of about 100 atoms (starting temperature 1200 K) at 0.7 K/ps, under 0.3 GPa, and another, PET-MAD, annealed them. VASP, in r²SCAN+rVV10 without spin, then relaxed each glass's atoms and volume at 0 K. The melts were cooled under a load, which was chosen to bring six trial glasses near their measured densities. So fast a quench leaves more disorder than a real glass has, and the composition may really crystallise or unmix.", "cell": "Number 3 of 6. One cell's values scatter about the glass's.", "atoms_in_the_cell": {"Ge": 18, "Sb": 20, "Se": 62}, "structure": {"method": "A learned potential's quench, last relaxed in r²SCAN+rVV10 by our DFT code.", "cubic_cell_side_angstrom": 14.528, "positions_angstrom": {"Ge": [[4.1, 9.65, 14.0], [0.83, 13.69, 6.96], [0.1, 6.41, 3.19], [12.28, 4.43, 7.01], [6.02, 6.63, 13.3], [4.0, 4.72, 8.96], [8.82, 9.21, 14.4], [7.28, 1.08, 11.25], [7.41, 5.15, 2.01], [2.39, 1.08, 1.71], [2.86, 11.63, 1.51], [4.08, 11.03, 10.71], [1.53, 10.38, 8.61], [0.89, 13.27, 3.95], [10.13, 7.36, 11.62], [5.5, 7.1, 7.67], [9.08, 1.83, 3.15], [13.27, 3.4, 9.92]], "Sb": [[13.0, 11.43, 13.46], [8.29, 12.77, 4.48], [2.86, 4.44, 0.87], [12.07, 0.64, 6.8], [3.8, 1.85, 10.47], [10.74, 10.19, 2.56], [13.76, 3.8, 13.43], [10.51, 13.92, 0.61], [7.91, 4.72, 11.62], [0.8, 3.29, 4.54], [5.24, 11.03, 8.25], [10.68, 6.07, 4.05], [5.7, 13.25, 13.11], [0.06, 7.42, 14.06], [9.71, 12.09, 8.23], [8.14, 9.15, 5.94], [8.02, 5.26, 5.43], [12.41, 0.27, 11.95], [6.53, 1.72, 5.44], [12.68, 10.02, 10.05]], "Se": [[8.64, 11.18, 1.23], [5.7, 10.25, 12.3], [14.11, 9.23, 7.99], [2.96, 2.82, 8.08], [1.26, 5.76, 5.17], [0.18, 1.98, 11.07], [12.48, 7.62, 11.11], [9.02, 2.67, 5.48], [12.87, 7.87, 3.74], [2.26, 2.17, 14.14], [6.28, 4.91, 8.24], [6.1, 1.55, 9.24], [1.16, 11.12, 3.06], [12.7, 5.85, 0.27], [9.56, 5.8, 13.36], [5.61, 4.55, 0.18], [14.22, 4.87, 8.3], [12.46, 12.34, 1.37], [11.94, 13.32, 8.73], [10.44, 9.65, 8.88], [6.9, 0.79, 3.03], [2.09, 10.96, 13.9], [9.06, 6.25, 9.83], [6.06, 7.52, 5.4], [6.53, 8.84, 8.95], [7.6, 14.04, 6.6], [10.99, 6.37, 6.69], [10.87, 12.51, 12.52], [13.69, 12.72, 5.52], [10.26, 11.48, 5.74], [5.7, 1.41, 13.0], [10.82, 0.25, 3.23], [14.42, 4.18, 2.24], [4.79, 10.27, 1.65], [2.17, 9.59, 10.75], [9.09, 8.2, 3.62], [3.4, 2.76, 3.04], [14.48, 13.35, 12.55], [12.11, 1.28, 14.35], [12.5, 3.36, 4.95], [3.63, 7.45, 13.46], [3.9, 13.77, 1.75], [0.21, 0.43, 2.42], [4.06, 4.32, 11.29], [9.23, 2.34, 11.5], [3.2, 6.81, 8.17], [7.71, 13.28, 11.41], [3.68, 13.25, 11.48], [11.32, 2.7, 8.5], [10.96, 8.49, 0.65], [9.07, 9.46, 12.04], [2.64, 13.92, 5.43], [9.3, 3.44, 1.54], [1.19, 12.71, 9.06], [1.58, 7.51, 1.71], [6.53, 10.82, 4.91], [3.21, 10.1, 6.95], [6.9, 8.06, 0.62], [6.12, 4.28, 3.95], [1.22, 5.41, 12.8], [11.99, 4.39, 11.6], [14.49, 1.28, 7.47]]}}, "density": {"method": "The volume that VASP's r²SCAN+rVV10 gave after the learned potential's quench.", "known_error": "It was about 4% under the measured density in 32 chalcogenide glasses and films.", "g_per_cm3": 4.68}, "thermal_conductivity": {"method": "Calculated by the harmonic theory of Allen and Feldman, in r²SCAN+rVV10 without spin, by our plane-wave PAW DFT code. That relaxed the cell's atoms again at its volume, to 0.003 eV/Å, and found its force constants by perturbation theory, at 300 eV and Γ. They were interpolated to 4×4×4 wavevectors, with the long-ranged forces of the Born charges. A mode's diffusivity sums its couplings to the others by the heat flux, and we gave that sum's delta function a Gaussian's standard deviation of 0.37 meV, which is four spacings of the lower half of the modes. The modes have Bose–Einstein statistics, and the structure is frozen at every temperature. Anharmonicity, the long free paths of sound waves, any electrons' heat and a film's interfaces are left out.", "known_error": "It usually reads low, and it failed its check on changes. For about 35 chalcogenide glasses and films at room temperature, it gave a median of about 0.75 of the measured value, and 0.6 to 1.15 for eight in ten. Most bulk selenides read about 0.7, as did Ge₂Sb₂Te₅, the best-measured film, while one laboratory's films and two Te-rich glasses mostly read high. It followed the changes among bulk Ge–Ga–Se glasses, but among like tellurides it did worse than assuming none. Other temperatures are unchecked, and many such glasses soften or crystallise below 600 K.", "at_300_k_w_per_m_k": 0.15, "along_x_y_and_z_at_300_k_w_per_m_k": [0.131, 0.175, 0.143], "by_temperature_w_per_m_k": {"100 K": 0.135, "150 K": 0.143, "200 K": 0.147, "250 K": 0.149, "300 K": 0.15, "400 K": 0.151, "500 K": 0.151, "600 K": 0.152}}, "dielectric_response": {"method": "Perturbation theory in r²SCAN+rVV10 by our DFT code, on one shifted k-point, with the ions' part from the harmonic modes at Γ. One soft mode can dominate that part in a cell.", "known_error": "These weren't checked against measurements, and defect levels in a quenched cell's gap can inflate them. In 99 chalcogenide cells the electronic constant was a median 6% above that of a method in VASP, and the static one 9%.", "electronic_dielectric_constant": 8.37, "static_dielectric_constant": 20.1, "mean_born_charges_e": {"Ge": 2.42, "Sb": 2.82, "Se": -1.61}}, "run_times": ["r²SCAN+rVV10 relaxation, perturbation theory with a field and Allen–Feldman sums in our DFT code (100 atoms): 1,292 s on 16 vCPUs (AMD EPYC)."]}